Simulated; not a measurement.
{"formula": "GaSe", "space_group": "R3m", "property": "large polarons", "method": {"name": "r²SCAN+rVV10, by Fröhlich's model and Feynman's solution of it, from the band masses, the Born charges and the vibrations at Γ, with the response to a field in r²SCAN", "program": "dft", "known_error": "In our tests on six simple semiconductors and halides, the electrons' coupling lay within 20% of the value that follows from measurements in five (listed by Devreese, arXiv:cond-mat/0004497) and was half of it in CuCl (whose measured phonon we took from memory), and holes, edges of d or f bands and compounds of Pb, Bi or Po weren't tested."}, "notes": ["Spin–orbit coupling is left out. Where the edge is made of the p, d or f levels of Se, it can change a mass severalfold, and the other values change with the mass.", "Masses are in electron masses, at the polar phonons' energy from each band edge, and α is the Fröhlich coupling. The model leaves out short-range forces, which can trap a carrier whatever its α.", "Here k is in the reciprocal vectors of the cell that is given.", "The remaining notes are on the crystal's structure and ground state.", "The gap in r²SCAN+rVV10 is typically 20 to 30% too narrow, by our tests."], "caution": "Some of these results are doubtful; see the notes after them.", "values": {"electron_frohlich_coupling": 0.258, "electron_polaron_binding_meV": 7.9, "electron_polaron_mass_m_e": 0.15, "hole_frohlich_coupling": 0.53, "hole_polaron_binding_meV": 16, "hole_polaron_mass_m_e": 0.38, "mean_longitudinal_polar_phonon_meV": 31}, "structure": {"cell": {"a": 3.755, "c": 24.095}, "sites": [["Ga", "3a", 0, 0, 0], ["Ga", "3a", 0, 0, 0.1009], ["Se", "3a", 0, 0, 0.2853], ["Se", "3a", 0, 0, 0.4823]], "relaxed_in": "r²SCAN+rVV10", "starting_structure": "a calculated one from the Materials Project"}, "ground_state": {"method": "r²SCAN+rVV10", "program": "dft", "energy_above_hull_meV_per_atom": 0, "magnetic_order": "none"}, "notes_on_the_results": {"notes": ["ε∞ is 6.86 and ε₀ is 8.95, and 1/ε∞ − 1/ε₀, as a mean over directions, is 0.0324. The longitudinal polar modes that screen most lie at about 30 meV.", "Electrons, at the zone-boundary point k = (0, 0, 1.5): the conductivity mass is 0.14, and α uses ⟨√m⟩² = 0.14. Summed over the polar modes, α is 0.26, and with a mean phonon of 31 meV the length √(ħ/2mω) is 29.5 Å. The polaron is bound by 7.9 meV, and its mass is 0.15. Another valley, 0.05 eV further from the gap, is left out.", "Holes, at the zone-boundary point k = (0, 0, 1.5): the conductivity mass is 0.33, and α uses ⟨√m⟩² = 0.53. Summed over the polar modes, α is 0.53, and with a mean phonon of 31 meV the length √(ħ/2mω) is 15.3 Å. The polaron is bound by 16.4 meV, and its mass is 0.38. With the band's anisotropy, the coupling is taken to add to the polaron's mass as α = 0.79 would in a round band. By direction and band, the masses run from about 0.12 to 1.7 or more, so one mass stands for them only roughly.", "With so narrow a calculated gap, ε∞ and a light band's mass can be far off, and the polarons' values with them."]}, "run_times": {"this_property": ["r²SCAN+rVV10 finite-difference Γ-point phonons with their ground state (4 atoms, 256 k-points): 54 s on 16 vCPUs (AMD EPYC).", "r²SCAN DFPT permittivity and Born charges with their ground state (4 atoms, 256 k-points, 1,176-point k-mesh for the field's response in a reduced basis): 5.2 min on 4 vCPUs (AMD EPYC).", "r²SCAN+rVV10 single point with band energies, 4 runs (4 atoms, 100 k-points): from 6 s (bands at 18 k-points) to 10 s (bands at 56 k-points) on 4 vCPUs (AMD EPYC), summing to 29 s.", "Together these used 37 vCPU-minutes."]}}